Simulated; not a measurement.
{"formula": "Ca2NiCuP2", "space_group": "P-6m2", "property": "optical response and colour of a metal", "method": {"name": "r²SCAN", "program": "dft", "known_error": "In our tests on 21 metals, its reflectance near 633 nm missed the measured one by 4 percentage points in the median, but by 19 to 28 in copper, TiN and AuAl₂, and in an earlier test by 38 in VN."}, "notes": ["The spectrum is that of independent particles, without local fields or spin–orbit coupling. The free electrons' damping isn't calculated, but taken as 0.1 eV. The transitions between bands are smeared by 0.1 eV, and their lifetimes, which would smooth peaks and dips, are left out.", "A reflectance is a flat surface's at normal incidence, and the colour is that of its mirror reflection in daylight. They and ε are means over polarisations. The film is free-standing and has that mean ε, and the sunlight is AM1.5G. The sphere is far smaller than the wavelength, and a value for a range is a mean over photon energy. The dip is the lowest clear local minimum from 390 to 750 nm, and its place is only rough.", "The lowest plasmon is taken as the first energy at which ε₁ rises through zero with an ε₂ under 2, or under 5 if that zero is sharp. The strongest peak of energy loss can lie far higher. Over 8 eV ε₁ often grazes zero, so the plasmon can be many eV wide, and another zero could have counted. Its energy hasn't been tested against measurement."], "structure": {"cell": {"a": 3.899, "c": 8.222}, "sites": [["Ca", "2g", 0, 0, 0.2439], ["Ni", "1c", "1/3", "2/3", 0], ["Cu", "1f", "2/3", "1/3", 0.5], ["P", "1d", "1/3", "2/3", 0.5], ["P", "1e", "2/3", "1/3", 0]], "relaxed_in": "r²SCAN", "starting_structure": "a calculated one from the Open Quantum Materials Database"}, "values": {"unscreened_plasma_energy_of_free_electrons_eV": 3.76, "least_unscreened_plasma_energy_over_polarisations_eV": 0.5, "polarisation_of_plasmon_and_onset": "across c", "lowest_plasmon_eV": 15.35, "interband_onset_eV": null, "reflectance_percent": {"450 nm": 32, "550 nm": 35, "633 nm": 36, "650 nm": 37}, "permittivity_at_633_nm": {"ε1": 4.8, "ε2": 8.6}, "dip_in_reflectance": {"wavelength_nm": 720, "reflectance_percent": 32}, "interband_ε2": {"0.5 eV": 12, "0.75 eV": 21, "1 eV": 10, "1.25 eV": 8.1, "1.5 eV": 6.5, "2 eV": 8.5, "3 eV": 7.7, "5 eV": 6.7}, "colour_CIELAB": {"L*": 66, "a*": 0, "b*": 3, "C*": 3}, "sunlight_absorbed_by_an_opaque_piece_percent": 57, "daylight_through_a_10_nm_film_percent": 45, "width_of_hyperbolic_range_eV": 0.29, "absorption_of_a_small_sphere_in_water_um2_per_um3": {"400 to 700 nm": 19, "700 to 1350 nm": 10}, "mean_interband_ε2_from_800_to_2500_nm": 12}, "ground_state": {"method": "r²SCAN", "program": "dft", "energy_above_hull_meV_per_atom": 7, "magnetic_order": "none"}, "notes_on_the_results": {"notes": ["The free electrons' plasma energy is 3.76 eV (4.6 across c and 0.5 along c). The plasmon is given for light polarised across c, where the crystal conducts best. That polarisation's ε₁ first rises through zero at 1.66 eV, but with an ε₂ of 6.7 that is too damped to count as a plasmon. The lowest zero that is sharp, or has little loss, is the plasmon at 15.35 eV.", "Up to 8 eV, the mean ε₂ of the transitions between bands has local peaks of 22 at 0.7 eV, 8.8 at 2.2 eV and 8.7 at 4.1 eV. For light polarised across c, the ε₂ of the transitions between bands is already over 1 at 0.3 eV, the lowest energy that is looked at, so no onset is given. A clear window, in which it stays under 1 just above the plasmon, is looked for only where the plasmon lies under 5 eV.", "Between 0.5 and 5 eV, a small sphere of it in water absorbs with its most prominent peak at 3.14 eV, where its cross-section for each volume is 31 μm² per μm³ and ε is 1.1 + 6.2i for the polarisation that absorbs most. By 5 eV that cross-section has risen further, to 48. The sphere's plasmon needs ε₁ near −3.5 and a small ε₂.", "From 0.81 eV to 1.10 eV the crystal is hyperbolic: ε₁ is negative for one polarisation and positive for another, and in both larger in size than ε₂. The loss matters least at 0.96 eV, where ε is −21 + 14i across c and 18 + 7.8i along c. Its lower end is set by the negative ε₁, and just beyond it ε is −30 + 31i across c. Its upper end is set by the positive ε₁, and just beyond it ε is 11 + 11i along c. The next widest such range is from 0.30 to 0.56 eV."]}, "run_times": {"this_property": ["r²SCAN single point with independent-particle optics (6 atoms, 726 k-points, 82 bands, k·p interpolation between the k-points): 63 s on 4 vCPUs (AMD EPYC)."]}}